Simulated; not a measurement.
{"formula": "Hf3SnC", "space_group": "Cmcm", "property": "electric field gradients and quadrupole couplings", "method": {"name": "r²SCAN", "program": "dft", "known_error": "In our tests on 74 crystals, 83 quadrupole couplings of various elements lay typically 10% from the measured ones, and within 25% four times in five, though small ones can be far off."}, "notes": ["The gradients are for atoms at rest. Vzz is the tensor's principal value of largest size. A coupling is the size of eQVzz/h, for the isotope's tabulated quadrupole moment Q (Stone, IAEA, INDC(NDS)-0833, 2021). A site's number counts its element's sites in the structure's order.", "Spin–orbit coupling is left out, which can move the gradients at and beside Hf and Sn. In our tests it moved some heavy elements' by next to nothing, and Bi's in Bi₂Se₃ by over half."], "caution": "Some of these results are doubtful; see the notes after them.", "values": {"sites": {"Hf1": {"Vzz_1e21_V_per_m2": 40.8, "asymmetry": 0.7, "Vzz_axis": "along b", "isotope": "177Hf", "quadrupole_coupling_size_MHz": 3327, "highest_NQR_line_MHz": 675}, "Hf2": {"Vzz_1e21_V_per_m2": 16.9, "asymmetry": 0.4, "Vzz_axis": "at 85° to its shortest bond (to C)", "isotope": "177Hf", "quadrupole_coupling_size_MHz": 1375, "highest_NQR_line_MHz": 290}, "Sn": {"Vzz_1e21_V_per_m2": 15.7, "asymmetry": 0.5}, "C": {"Vzz_1e21_V_per_m2": -0.14, "asymmetry": 0.05}}}, "structure": {"cell": {"a": 3.399, "b": 11.863, "c": 9.018}, "sites": [["Hf", "4c", 0, 0.0383, 0.25], ["Hf", "8f", 0, 0.3776, 0.0426], ["Sn", "4c", 0, 0.7456, 0.25], ["C", "4a", 0, 0, 0]], "relaxed_in": "r²SCAN", "starting_structure": "a calculated one from the Open Quantum Materials Database"}, "ground_state": {"method": "r²SCAN", "program": "dft", "energy_above_hull_meV_per_atom": 0, "magnetic_order": "none"}, "notes_on_the_results": {"notes": ["At Sn and C, a coarser mesh of k-points may change the gradient by up to a quarter, or by 0.04 × 10²¹ V/m² where it is small."]}, "run_times": {"this_property": ["r²SCAN single point with electric field gradients, 2 runs (10 atoms): 21 s (1,080 k-points) and 30 s (2,304 k-points) on 16 vCPUs (AMD EPYC)."]}}